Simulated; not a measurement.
{"formula": "PbSnF4", "space_group": "P4/nmm", "property": "phonon spectrum", "method": {"name": "harmonic phonons by finite displacements in r²SCAN+rVV10", "program": "Our DFT code for the forces and phonopy 4.13 for the interpolation, with our own scripts for the force constants and sums", "known_error": "In our tests of r²SCAN, 11 of 136 crystals with a measured structure had an imaginary mode, and in 7 crystals whose lowest mode was at 20i to 73i cm⁻¹, VASP's lay within 9 cm⁻¹ of it."}, "notes": ["The force constants are from frozen waves at 8 distinct wavevectors, on a superlattice that is at least 12 Å across.", "The LO–TO splitting is from Born charges and ε∞ found by perturbation theory in our DFT code with r²SCAN.", "The optical frequencies at Γ are without the shift of the longitudinal modes.", "The zone's boundary is listed only where a wave doubles the cell.", "The dispersion's lines are in the reciprocal axes of the conventional cell, and run from Γ up to the wave that doubles the primitive cell. A point with * is interpolated, which is least sure for the lowest branches, and can make a real mode imaginary. At ζ = 0 the longitudinal modes have their shift for that direction.", "A negative frequency is an imaginary one.", "The vibrations are calculated without spin–orbit coupling, which can shift them with such heavy atoms.", "The remaining notes are on the crystal's structure and ground state.", "Without spin–orbit coupling, the gap in r²SCAN+rVV10 of a halide of Tl or Pb is typically about 10% too narrow.", "With spin–orbit coupling a gap in r²SCAN+rVV10 is usually too narrow, so it needn't be nearer the real one than the gap without."], "caution": "Some of these results are doubtful; see the notes after them.", "values": {"has_imaginary_modes": true, "most_imaginary_frequency_cm-1": -42, "most_imaginary_at": "A", "highest_frequency_cm-1": 462, "optical_frequencies_at_gamma_cm-1": [-29, -29, 20, 20, 54, 54, 66, 66, 66, 88, 91, 91, 122, 122, 125, 147, 147, 211, 211, 220, 222, 231, 244, 244, 259, 306, 323, 332, 332, 335, 335, 403, 438], "highest_longitudinal_frequency_at_gamma_cm-1": 446, "frequencies_at_zone_boundary_cm-1": {"A": [-42, -42, 23, 23, 52, 52, 56, 56, 64, 64, 117, 117, 133, 133, 148, 148, 149, 149, 155, 155, 216, 216, 221, 221, 274, 274, 291, 291, 293, 293, 351, 351, 357, 357, 456, 456], "M": [-36, -36, 23, 23, 43, 43, 56, 56, 68, 68, 115, 115, 134, 134, 147, 147, 148, 148, 159, 159, 216, 216, 220, 220, 272, 272, 291, 291, 293, 293, 351, 351, 360, 360, 455, 455], "Z": [-23, -23, 3, 3, 26, 26, 26, 48, 48, 56, 68, 68, 91, 91, 114, 122, 123, 123, 143, 143, 213, 213, 216, 227, 243, 243, 258, 306, 308, 330, 330, 337, 337, 344, 440, 444], "R": [27, 27, 37, 37, 43, 43, 56, 56, 92, 92, 96, 96, 106, 106, 110, 110, 128, 128, 164, 164, 221, 221, 231, 231, 237, 237, 250, 250, 335, 335, 337, 337, 356, 356, 437, 437], "X": [29, 29, 37, 37, 38, 38, 55, 55, 88, 88, 101, 101, 106, 106, 110, 110, 130, 130, 162, 162, 220, 220, 230, 230, 237, 237, 250, 250, 335, 335, 336, 336, 359, 359, 436, 436]}, "dispersion_cm-1": {"(ζ, 0, 0)": {"ζ = 0": [-29, 0, 0, 0, 20, 20, 48, 54, 54, 66, 66, 66, 88, 91, 96, 122, 125, 147, 147, 211, 211, 220, 222, 231, 244, 244, 259, 267, 306, 323, 332, 335, 335, 403, 416, 438], "ζ = 1/4*": [9, 23, 23, 27, 29, 55, 61, 75, 80, 81, 86, 87, 98, 109, 120, 126, 133, 140, 146, 175, 207, 208, 217, 228, 242, 243, 246, 266, 322, 333, 334, 337, 351, 388, 409, 452], "ζ = 1/2": [29, 29, 37, 37, 38, 38, 55, 55, 88, 88, 101, 101, 106, 106, 110, 110, 130, 130, 162, 162, 220, 220, 230, 230, 237, 237, 250, 250, 335, 335, 336, 336, 359, 359, 436, 436]}, "(ζ, ζ, 0)": {"ζ = 0": [-29, 0, 0, 0, 20, 20, 48, 54, 54, 66, 66, 66, 88, 91, 96, 122, 125, 147, 147, 211, 211, 220, 222, 231, 244, 244, 259, 267, 306, 323, 332, 335, 335, 403, 416, 438], "ζ = 1/4": [4, 15, 28, 57, 58, 60, 70, 74, 75, 94, 103, 114, 114, 114, 136, 137, 140, 141, 161, 194, 196, 217, 220, 222, 227, 234, 238, 260, 319, 320, 349, 349, 358, 378, 418, 459], "ζ = 1/2": [-36, -36, 23, 23, 43, 43, 56, 56, 68, 68, 115, 115, 134, 134, 147, 147, 148, 148, 159, 159, 216, 216, 220, 220, 272, 272, 291, 291, 293, 293, 351, 351, 360, 360, 455, 455]}, "(0, 0, ζ)": {"ζ = 0": [-29, -29, 0, 0, 0, 20, 20, 54, 54, 66, 66, 66, 91, 91, 109, 122, 122, 125, 147, 147, 211, 211, 220, 222, 244, 244, 259, 306, 308, 332, 332, 335, 335, 344, 438, 446], "ζ = 1/4*": [-26, -26, 4, 4, 17, 22, 22, 52, 52, 62, 67, 67, 91, 91, 111, 122, 122, 124, 145, 145, 212, 212, 217, 225, 243, 243, 258, 306, 308, 331, 331, 336, 336, 344, 439, 446], "ζ = 1/2": [-23, -23, 3, 3, 26, 26, 26, 48, 48, 56, 68, 68, 91, 91, 114, 122, 123, 123, 143, 143, 213, 213, 216, 227, 243, 243, 258, 306, 308, 330, 330, 337, 337, 344, 440, 444]}}, "density_of_states": {"bin_width_cm-1": 25, "percent_of_modes": [4, 7, 10, 9, 8, 8, 6, 1, 8, 9, 4, 1, 3, 7, 6, 0, 1, 2, 2], "percent_imaginary": 1.6}, "mean_frequency_cm-1": null, "zero_point_energy_meV_per_atom": null, "vibrational_entropy_J_per_K_mol_atoms": null, "isochoric_heat_capacity_J_per_K_mol_atoms": null}, "structure": {"origin_choice": 2, "cell": {"a": 4.263, "c": 10.314}, "sites": [["Pb", "2c", 0.25, 0.25, 0.125], ["Sn", "2c", 0.25, 0.25, 0.6267], ["F", "2a", 0.75, 0.25, 0], ["F", "2c", 0.25, 0.25, 0.829], ["F", "4f", 0.75, 0.25, 0.3078]], "relaxed_in": "r²SCAN+rVV10", "starting_structure": "a calculated one from the Materials Project"}, "ground_state": {"method": "r²SCAN+rVV10", "program": "our DFT code", "energy_above_hull_meV_per_atom": 0, "magnetic_order": "none"}, "notes_on_the_results": {"notes": ["There are imaginary modes at 5 of the 8 wavevectors that were calculated. The lowest calculated mode is 42i cm⁻¹ at A. It has 52% of its kinetic energy on F and 42% on Pb. F moves furthest. So the crystal would distort at 0 K, unless zero-point motion prevents it. Heat can make such a structure stable, which harmonic phonons can't show.", "The sums over the modes don't count as values, since they need every mode to be real. With every imaginary mode, which is 1.6% of all, taken as a real one of the same size, the sums over the zone give a mean frequency of 183 cm⁻¹, a zero-point energy of 34.0 meV per atom, and at 298 K an entropy of 36.8 and a heat capacity of 22.9 J/(K·mol of atoms)."]}, "run_times": {"this_property": ["Our DFT code, r²SCAN+rVV10 single point, 11 runs (12 atoms, 64 k-points): 8 to 19 s each on 4 vCPUs (AMD EPYC), summing to 2.8 min.", "Our DFT code, r²SCAN+rVV10 single point, 36 runs: from 9 s (24 atoms, 32 k-points) to 24 s (48 atoms, 16 k-points) on 16 vCPUs, summing to 8.1 min.", "Our DFT code, r²SCAN DFPT permittivity and Born charges with their ground state (12 atoms, 64 k-points, further k-points of its own for the field's response): 10 s on 16 vCPUs (AMD EPYC).", "phonopy, phonon spectrum and thermal properties from given force constants (12 atoms): 2 s on 4 vCPUs (AMD EPYC).", "phonopy, phonon density of states from given force constants (12 atoms): 2 s on 4 vCPUs (AMD EPYC).", "phonopy, phonon dispersion from given force constants (12 atoms): 2 s on 4 vCPUs (AMD EPYC).", "Together these used 2.4 vCPU-hours."]}}